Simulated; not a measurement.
{"formula": "CsCa2Cr2H11", "space_group": "I4/mmm", "property": "magnetocrystalline anisotropy and orbital moments", "method": {"name": "r²SCAN with spin–orbit coupling, in the projected form, by second variation", "program": "dft", "known_error": "On insulators with first-row d³ or high-spin d⁵ ions in our tests, it missed the measured anisotropy by up to 0.35 meV per magnetic atom. On eight of those in the DFT code, second variation missed by up to 0.13 meV, which was half of that crystal's measured value, and gave the wrong sign for one with a tiny anisotropy. r²SCAN has no unique form for spins that can tilt. On 60 random magnets with small cells, in the DFT code but with older PAW data and coarser k-meshes, the spin–orbit part in its multicollinear form, which we trust less, differed from the projected form's by a median of 21%, and had the other sign for 6. In the projected form, second variation came within 10% of self-consistent runs for 56 of the 58 of those that had both."}, "notes": ["The anisotropy is for 0 K, and includes the dipolar energy. We haven't tested the orbital moments against measurements.", "The remaining notes are on the crystal's structure and ground state.", "r²SCAN can choose the wrong magnetic order, or give one to a crystal that really has none."], "caution": "Some of these results are doubtful; see the notes after them.", "values": {"anisotropy_constant_MJ_per_m3": -0.034, "anisotropy_energy_meV_per_magnetic_atom": -0.022, "easy_plane_at_right_angles_to": "c", "direction_is_clear_of_the_known_error": false, "orbital_moments_μB": {"spins along c": {"Cr": -0.014}, "spins along a": {"Cr": -0.015}}}, "structure": {"cell": {"a": 5.361, "c": 14.034}, "sites": [["Cs", "2a", 0, 0, 0], ["Ca", "4d", 0, 0.5, 0.25], ["Cr", "4e", 0, 0, 0.3724], ["H", "2b", 0, 0, 0.5], ["H", "4e", 0, 0, 0.2522], ["H", "16m", 0.2231, 0.2231, 0.3551]], "relaxed_in": "r²SCAN", "starting_structure": "a calculated one, made by putting other elements into a structure from the Materials Project or the Crystallography Open Database and relaxing it with the learned potential PET-OMat"}, "ground_state": {"method": "r²SCAN", "program": "dft", "energy_above_hull_meV_per_atom": 0, "magnetic_order": "antiferromagnetic"}, "notes_on_the_results": {"notes": ["In the calculated order, spins are opposed in all of the Cr–Cr pairs at 3.58 Å and in all at 5.12 Å. The real crystal's pattern can be another.", "Spin–orbit coupling is added to the collinear state by second variation. In r²SCAN the spin moments within atomic spheres are Cr ±2.02 μB. Without spin–orbit coupling, and on a rough k-mesh, the gap is about 2.9 eV.", "The spins come out lying in the plane at right angles to c. Along c they cost 0.0217 meV per magnetic atom more, so K = −0.0345 MJ/m³, to within about 0.0035 from the k-points and their smearing. K is less than semilocal functionals usually miss by in an insulator, so which direction is easier isn't settled.", "In meV per magnetic atom, the energy along a less that along c is made of +0.0043 from spin–orbit coupling in second variation and −0.0260 from the dipolar fields between the atoms (without a sample's shape). Half the change in each element's spin–orbit energy is Cs +0.0061, Ca −0.0006, Cr −0.0015, H +0.0000. That splits what two elements cause together equally between them, and would add up to the first part if second order were exact.", "Orbital moments are means over a site's atoms, projected on orthogonalised (Löwdin) atomic orbitals, in second variation, and positive where parallel to the atom's spin.", "The dipolar part is summed over the spin density of the run without spin–orbit coupling. It leaves out each atom's field on itself, taking an atom to be all the points that lie nearest to it. With touching spheres as the atoms, it would be −0.0257 meV per magnetic atom, in place of −0.0260.", "In its projected form, r²SCAN sees the spin density only along the direction that is being tested, so a tilt of the spins away from that direction has no exchange field.", "The finest k-mesh has 600 points, with a smearing of 0.05 eV. The directions are compared by their free energies at that smearing. The PAW data and the cutoff, of 561 eV, are the defaults of the DFT code.", "The remaining notes are on the crystal's structure and ground state.", "Without a U, the gap in r²SCAN of a compound with moments on an open d shell can be several times too narrow."]}, "run_times": {"this_property": ["r²SCAN single point (16 atoms, 75 k-points, spin-polarised): 26 s on 4 vCPUs (Intel Xeon).", "NumPy and SciPy, dipolar sum over the spin density: 21 s on 4 vCPUs (Intel Xeon).", "r²SCAN single point with force-theorem magnetic anisotropy, continued from the converged state (16 atoms, 75 k-points, 600-point k-mesh for the non-self-consistent bands, spin-polarised): 4.2 min on 4 vCPUs (Intel Xeon).", "Together these used 20 vCPU-minutes."]}}